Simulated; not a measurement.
{"formula": "PtCrTe4", "space_group": "P2/m", "property": "magnetic ground state among collinear orders", "method": {"name": "r²SCAN+rVV10", "program": "dft", "known_error": "On metals of V to Ni other than oxides and halides in our tests, it told rightly whether a magnet has a net moment or is an antiferromagnet in 82 of 96, made strong magnets' net moments 14% too large on average, and gave moments to 13 of 22 that have no magnetic order. Its competing phases and elements may have used any of our builds. Put on one zero, their energies agreed within 0.13 meV per atom in nine of ten, but about one magnetic run in fifty ended in another state."}, "notes": ["The moments are spins alone, and a site's is that within a sphere whose radius is about 0.4 of its atom's shortest bond.", "A label such as Te1 counts that element's sites, in the structure's order.", "The values with spin–orbit coupling rest on a further run, with no atom moved and the spins started along c. All the others leave it out.", "Plain r²SCAN's moments in the antiferromagnetic metals that we tested were about right where the measured ones are large, but 1 to 2 μB too high where those are about 2 μB or less. Plain r²SCAN also gives moments, small or large, to many metals that have no magnetic order."], "caution": "Some of these results are doubtful; see the notes after them.", "values": {"magnetic_order": "antiferromagnetic", "kind_of_order_is_decided_in_this_method": true, "net_moment_μB_per_formula_unit": 0.0, "site_moments_μB": {"Cr": [3.05, -3.05], "Te1": [0.11, -0.11], "Te2": [0.07, -0.07]}, "with_spin_orbit": {"sizes_of_spin_moments_μB": {"Cr": 3.06}}, "without_it_on_the_same_k_points": {"sizes_of_spin_moments_μB": {"Cr": 3.06}}, "list_of_orders": [{"order": "the ground state's order (spins opposed in none of the Cr–Cr pairs at 4.00 Å, all at 5.60 Å and all at 6.87 Å)", "energy_meV_per_magnetic_atom": -31}, {"order": "spins opposed in none of the Cr–Cr pairs at 4.00 Å, none at 5.60 Å and all at 6.87 Å", "energy_meV_per_magnetic_atom": -26}, {"order": "spins opposed in none of the Cr–Cr pairs at 4.00 Å, all at 5.60 Å and none at 6.87 Å", "energy_meV_per_magnetic_atom": -5.7}, {"order": "parallel spins", "energy_meV_per_magnetic_atom": 0}, {"order": "spins opposed in all of the Cr–Cr pairs at 4.00 Å, none at 5.60 Å and none at 6.87 Å", "energy_meV_per_magnetic_atom": 32}]}, "structure": {"cell": {"a": 5.598, "b": 4.005, "c": 6.867, "beta": 90.63}, "sites": [["Pt", "1a", 0, 0, 0], ["Cr", "1f", 0, 0.5, 0.5], ["Te", "2m", 0.2594, 0, 0.6679], ["Te", "2n", 0.2495, 0.5, 0.1653]], "relaxed_in": "r²SCAN+rVV10", "starting_structure": "a calculated one from the Alexandria database"}, "ground_state": {"method": "r²SCAN+rVV10", "program": "dft", "energy_above_hull_meV_per_atom": 10}, "notes_on_the_results": {"notes": ["By their coarse meshes of k-points, the list's energies can be several meV off.", "Spins are parallel out to 4.01 Å, and opposed in all of the Cr–Cr pairs at 5.60 Å and in all at 6.87 Å. The spins form alternating (1 0 −1) layers, 4.4 Å apart.", "This is the lowest state found from eight collinear starts. The list's distances and energies, per Cr, are from rougher runs with fewer k-points, on the structure relaxed from parallel spins. With the two compared states relaxed and with the full k-points, this state lies 28 meV per Cr below parallel spins. The list leaves out further states, from +38 up.", "Spin–orbit coupling takes the ground state's density of states at the Fermi level from 0.32 to 0.25 per eV per atom."]}}